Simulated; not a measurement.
{"formula": "GdPtSbO6", "space_group": "P312", "property": "relaxed structure and formation energy", "method": {"name": "r²SCAN", "program": "dft", "known_error": "On oxides and halides in our tests, it missed measured formation enthalpies by 0.07 eV per atom and volumes by 1% on average. Its competing phases and elements may have used any of our builds. Put on one zero, their energies agreed within 0.13 meV per atom in nine of ten, but about one magnetic run in fifty ended in another state."}, "notes": ["A learned potential took the relaxation's first steps, and DFT finished it. No distortion of lower symmetry was looked for, except any that an order of spins or orbitals brings, so the crystal may be unstable against one.", "The values with spin–orbit coupling rest on a further run, with no atom moved and the spins started along c. All the others leave it out.", "The hull is built from a list of measured and predicted phases of these elements, in the same method. Most of those were relaxed by a learned potential and then loosely by DFT, which in a few left the potential's cell as it was.", "In our tests the cohesive energies of 22 transition metals missed by 0.4 eV per atom on average, and a compound carries its elements' errors in proportion.", "Our list of phases has no other structure of this formula, so none was compared.", "The gap in r²SCAN is typically 20 to 30% too narrow, by our tests.", "r²SCAN can choose the wrong magnetic order, or give one to a crystal that really has none."], "caution": "Some of these results are doubtful; see the notes after them.", "values": {"formation_energy_eV_per_atom": -1.932, "energy_above_hull_meV_per_atom": 0, "cohesive_energy_eV_per_atom": 5.19, "band_gap_eV": 2.71, "gap_is_direct": false, "least_direct_gap_eV": 2.85, "density_g_per_cm3": 8.05, "volume_Å3_per_atom": 13.06, "magnetic_order": "ferromagnetic", "kind_of_order_is_decided_in_this_method": false, "net_moment_μB_per_formula_unit": 7.0, "formation_energy_with_spin_orbit_eV_per_atom": -1.938, "band_gap_with_spin_orbit_eV": 2.7, "dimensions_of_bonding": 3, "is_polar": false, "nearest_neighbours_Å": {"Sb–O": 2.0, "Pt–O": 2.01, "Gd–O": 2.33}, "neighbours": {"Gd": "6 O at 2.33 Å [GdO₆ octahedron]", "Pt": "6 O at 2.01 Å [PtO₆ octahedron, angles 81 to 94°]", "Sb": "6 O at 2.00 Å [SbO₆ octahedron, angles 82 to 93°]", "O": "1 Sb at 2.00 Å, 1 Pt at 2.01 Å (Sb–O–Pt 98°) and 1 Gd at 2.33 Å"}, "shortest_distances_of_other_pairs_Å": {"Pt–Sb": 3.03, "Gd–Pt": 3.91, "Gd–Sb": 3.91}, "lowest_mixture_of_other_formulas": [{"formula": "GdSbO4", "space_group": "P2_1/c", "share_of_atoms": 0.667, "formation_energy_eV_per_atom": -2.573, "structure_is_by_analogy": true}, {"formula": "PtO2", "space_group": "Pnnm", "share_of_atoms": 0.333, "formation_energy_eV_per_atom": -0.625, "structure_is_from": "the Materials Project"}], "energy_above_that_mixture_meV_per_atom": -8}, "structure": {"cell": {"a": 5.243, "c": 4.937}, "sites": [["Gd", "1a", 0, 0, 0], ["Pt", "1d", "1/3", "2/3", 0.5], ["Sb", "1f", "2/3", "1/3", 0.5], ["O", "6l", 0.3595, 0.0027, 0.2804]], "relaxed_in": "r²SCAN", "before_relaxation": {"source": "a guess, made by putting other elements into another crystal's structure, and relaxing or resizing it with learned potentials", "space_group": "P312", "cell": {"a": 5.229, "c": 4.967}, "sites": [["Gd", "1a", 0, 0, 0], ["Pt", "1d", "1/3", "2/3", 0.5], ["Sb", "1f", "2/3", "1/3", 0.5], ["O", "6l", 0.359, 0.0031, 0.2803]]}}, "notes_on_the_results": {"notes": ["The lowest orders that were compared lie within 1 meV per magnetic atom of each other, so in this method the crystal would order only below about 10 K, if at all, unless other pairs of spins couple more strongly.", "Through its 6 O, Gd shares corners with 6 Pt and 6 Sb. Through its 6 O, Pt shares edges with 3 Sb, and corners with 6 Gd. Through its 6 O, Sb shares edges with 3 Pt, and corners with 6 Gd.", "The formation energy is relative to ferromagnetic hcp Gd, fcc Pt, rhombohedral Sb and O₂ molecules.", "The relaxed crystal is itself among the listed phases, one built by analogy with a form of LaTiSbO₆.", "The magnetic order is undecided, since the lowest states are too close to rank with confidence.", "The gap depends on the order: in r²SCAN and on the same k-points, another state, with opposed spins and no net moment, has a gap that is 0.06 eV wider.", "The band gap is indirect, from M to a point near k = (0.33, 0.33, 0.3). Both edges of the gap belong to the majority spin. The least direct gap within one spin lies at a point near k = (0.44, 0.12, 0.48). Here k is in the reciprocal axes of the conventional cell."]}, "run_times": {"relaxation_and_ground_state": ["The learned potential PET-OMat, first guess at the structure, which DFT may not use (9 atoms): 11 s on 4 vCPUs (AMD EPYC).", "r²SCAN single point, 9 runs (spin-polarised): from 10 s (9 atoms, 96 k-points, light settings) to 27 s (9 atoms, 384 k-points) on 4 vCPUs, summing to 2.7 min.", "r²SCAN single point, 2 runs (spin-polarised): 29 s (36 atoms, 48 k-points, light settings) and 33 s (18 atoms, 192 k-points) on 16 vCPUs (AMD EPYC).", "r²SCAN relaxation (9 atoms, 96 k-points, spin-polarised, 5 steps): 17 s on 4 vCPUs (AMD EPYC).", "r²SCAN single point with band energies, 3 runs (9 atoms, 384 k-points, spin-polarised): from 10 s (bands at 83 k-points) to 13 s (bands at 72 k-points) on 16 vCPUs (AMD EPYC), summing to 35 s.", "r²SCAN single point with band energies, 2 runs (9 atoms, spin-polarised): 16 s (4×4×4 k-mesh, bands at 14 k-points) and 60 s (384 k-points, bands at 42 k-points) on 4 vCPUs (Intel Xeon).", "r²SCAN+SOC single point with band energies (9 atoms, 4×4×4 k-mesh, bands at 14 k-points): 27 s on 4 vCPUs (Intel Xeon).", "Together these used 45 vCPU-minutes."]}}